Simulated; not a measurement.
{"formula": "V2Pd3Pt4", "space_group": "C2/m", "property": "electric field gradients and quadrupole couplings", "method": {"name": "r²SCAN", "program": "our DFT code", "known_error": "These runs use our DFT code's usual PAW data, as the ground state did."}, "notes": ["The gradients are for atoms at rest. Vzz is the tensor's principal value of largest size. A coupling is the size of eQVzz/h, for the isotope's tabulated quadrupole moment Q (Stone, IAEA, INDC(NDS)-0833, 2021). A site's number counts its element's sites in the structure's order.", "Spin–orbit coupling is left out, which can move the gradients at and beside Pt. In our tests it moved some heavy elements' by next to nothing, and Bi's in Bi₂Se₃ by over half.", "The gradients are those of the magnetic state, whose order, uneven filling of the orbitals or slight distortion can give a site a gradient or an asymmetry that the structure's symmetry forbids. Where it makes a site's atoms differ, the largest is given. An NQR line leaves out the hyperfine field of that order, which would split it.", "The remaining notes are on the crystal's structure and ground state.", "r²SCAN can give a metal moments that are too large, or that the real one lacks, and can choose the wrong order."], "caution": "Some of these results are doubtful; see the notes after them.", "structure": {"cell": {"a": 8.723, "b": 3.878, "c": 8.213, "beta": 108.51}, "sites": [["V", "4i", 0.3318, 0, 0.7759], ["Pd", "2a", 0, 0, 0], ["Pd", "4i", 0.3309, 0, 0.4454], ["Pt", "4i", -0.0006, 0, 0.3285], ["Pt", "4i", 0.3322, 0, 0.109]], "relaxed_in": "r²SCAN", "starting_structure": "a calculated one from the Alexandria database"}, "values": {"sites": {"V": {"Vzz_1e21_V_per_m2": 0.85, "asymmetry": 0.86, "isotope": "51V", "quadrupole_coupling_size_MHz": 1.06, "highest_NQR_line_MHz": 0.21}, "Pd1": {"Vzz_1e21_V_per_m2": -6.85, "asymmetry": 0.03, "isotope": "105Pd", "quadrupole_coupling_size_MHz": 109, "highest_NQR_line_MHz": 32.8}, "Pd2": {"Vzz_1e21_V_per_m2": 4.12, "asymmetry": 1.0, "isotope": "105Pd", "quadrupole_coupling_size_MHz": 65.8, "highest_NQR_line_MHz": 17.4}, "Pt1": {"Vzz_1e21_V_per_m2": -4.15, "asymmetry": 0.75, "Vzz_axis": "at 52° to its shortest bond (to Pd)"}, "Pt2": {"Vzz_1e21_V_per_m2": 5.38, "asymmetry": 0.02, "Vzz_axis": "at 79° to its shortest bond (to Pt)"}}}, "ground_state": {"method": "r²SCAN", "program": "our DFT code", "energy_above_hull_meV_per_atom": 13, "magnetic_order": "antiferromagnetic"}, "notes_on_the_results": {"notes": ["By Löwdin's projections in our DFT code, Pt1's d orbitals hold 8.96 electrons, and dxy + dx²−y² − (dxz + dyz)/2 − dz² is 0.00, with z along the axis of Vzz; Pt2's d orbitals hold 8.94 electrons, and dxy + dx²−y² − (dxz + dyz)/2 − dz² is −0.06, with z along the axis of Vzz. These counts move charge from anions to cations, so they compare only between sites with like neighbours, and to about 0.03 electron. A positive imbalance makes Vzz more positive, but uneven p orbitals, which aren't counted, often outweigh it.", "The gradient at Pd1, Pd2, Pt1 and Pt2 is what is left of large parts that cancel. In our repeats of gradients over 0.3 × 10²¹ V/m² that passed our other checks, our DFT code's and VASP's sizes differed by over a quarter at 3 of 36 sites of Pd.", "At V, Pd1 and Pd2, a coarser mesh of k-points may change the gradient by up to a quarter, or by 0.04 × 10²¹ V/m² where it is small.", "We haven't compared a gradient at Pt1 and Pt2 with measurement, so the known error doesn't cover it.", "Where the asymmetry is near 1, Vzz's sign and axis say little."]}, "run_times": {"this_property": ["Our DFT code, r²SCAN single point with electric field gradients (18 atoms, 728 k-points, spin-polarised): 6.7 min on 60 vCPUs (Intel Xeon).", "Our DFT code, r²SCAN single point with electric field gradients on a coarser k-mesh as a check (18 atoms, 378 k-points, spin-polarised): 3.6 min on 16 vCPUs (Intel Xeon).", "Our DFT code, r²SCAN single point (18 atoms, 378 k-points, spin-polarised): 3.5 min on 16 vCPUs (AMD EPYC).", "Together these used 8.6 vCPU-hours."]}}